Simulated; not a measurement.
{"formula": "LiAsF6·3H2O", "space_group": "P6_3mc", "property": "Seebeck coefficient against doping and temperature", "of": {"carriers": "holes"}, "method": {"name": "Boltzmann equation at a constant relaxation time, on r²SCAN's bands with spin–orbit coupling and without rVV10", "program": "The DFT code and BoltzTraP2 26.3.1", "known_error": "In our only tests with gaps over 1 eV in r²SCAN, on three oxides and TiCoSb, whose gaps reach 2.2 eV, it fell short of all 14 measured coefficients, typically by a third."}, "notes": ["BoltzTraP2 interpolated the bands from 63 k-points that symmetry leaves distinct, and misses further points near the edges by about 1 meV.", "Each mass is that of one parabolic band with as many holes and the same conductivity or Seebeck coefficient.", "While one sign of carrier conducts, the coefficient depends on how the relaxation time changes with energy, and not on its length. The second set of values has scattering in proportion to the density of states, which in doped crystals missed measurements by more, nearly always falling short, and sometimes had the wrong sign.", "Doping only moves the Fermi level in the static crystal's bands, which is crude at 10²¹ per cm³. Phonon drag and polarons are left out, and whether the crystal can be so doped or so heated isn't calculated.", "The remaining notes are on the crystal's structure and ground state.", "The gap in r²SCAN+rVV10 is typically 20 to 30% too narrow, by our tests."], "caution": "Some of these results are doubtful; see the notes after them.", "structure": {"cell": {"a": 8.269, "c": 5.285}, "sites": [["Li", "2a", 0, 0, -0.0043], ["H", "12d", 0.0597, 0.3049, 0.2399], ["As", "2b", "1/3", "2/3", 0.8844], ["O", "6c", 0.1115, 0.8885, 0.2461], ["F", "6c", 0.2338, 0.7662, 0.6971], ["F", "6c", 0.4328, 0.5672, 0.076]], "relaxed_in": "r²SCAN+rVV10", "starting_structure": "a calculated one from the Materials Project"}, "values": {"net_doping_per_cm3": [1e+18, 1e+19, 1e+20, 1e+21], "seebeck_coefficient_microvolt_per_K": {"300 K": [709, 510, 310, 99], "600 K": [755, 556, 358, 160], "900 K": [795, 597, 399, 204]}, "seebeck_coefficient_with_scattering_by_density_of_states_microvolt_per_K": {"300 K": [745, 547, 346, 125], "600 K": [758, 559, 359, 145], "900 K": [775, 576, 377, 172]}, "seebeck_coefficient_by_axis_microvolt_per_K": {"a": {"300 K": [656, 458, 258, 69], "600 K": [728, 530, 333, 150], "900 K": [778, 580, 382, 192]}, "c": {"300 K": [709, 510, 310, 99], "600 K": [755, 556, 358, 160], "900 K": [795, 597, 399, 204]}}, "conductivity_over_relaxation_time_1e18_per_ohm_m_s": {"300 K": [0.008, 0.08, 0.8, 7.8], "600 K": [0.0074, 0.074, 0.74, 7.1], "900 K": [0.0066, 0.066, 0.66, 6.3]}, "conductivity_over_relaxation_time_by_axis_1e18_per_ohm_m_s": {"a": {"300 K": [6.1e-05, 0.00061, 0.0058, 0.036], "600 K": [4.1e-05, 0.00041, 0.004, 0.034], "900 K": [3.3e-05, 0.00033, 0.0033, 0.03]}, "c": {"300 K": [0.024, 0.24, 2.4, 23], "600 K": [0.022, 0.22, 2.2, 21], "900 K": [0.02, 0.2, 2.0, 19]}}, "fermi_level_below_the_valence_band_top_eV": {"300 K": [-0.17, -0.11, -0.05, 0.04], "600 K": [-0.37, -0.25, -0.13, 0.02], "900 K": [-0.58, -0.4, -0.22, -0.02]}, "conductivity_mass_in_electron_masses": {"300 K": [3.5, 3.5, 3.5, 3.6], "600 K": [3.8, 3.8, 3.8, 4.0], "900 K": [4.2, 4.2, 4.3, 4.5]}, "seebeck_mass_in_electron_masses": {"300 K": [5.3, 5.3, 5.1, 3.5], "600 K": [3.8, 3.8, 3.7, 3.3], "900 K": [3.5, 3.5, 3.4, 3.3]}, "highest_power_factor_over_relaxation_time_1e10_W_per_m_K2_s": {"300 K": 11, "600 K": 18, "900 K": 26}, "doping_at_that_power_factor_per_cm3": {"300 K": 4e+20, "600 K": 8e+20, "900 K": 1e+21}, "seebeck_coefficient_at_that_power_factor_microvolt_per_K": {"300 K": 186, "600 K": 175, "900 K": 204}, "gap_of_these_bands_eV": 4.84}, "ground_state": {"method": "r²SCAN+rVV10", "program": "dft", "energy_above_hull_meV_per_atom": 0, "magnetic_order": "none"}, "notes_on_the_results": {"notes": ["The bands have a gap of 4.84 eV, against a gap of 4.84 eV without spin–orbit coupling.", "Within 0.3 eV of their top, the valence bands have maxima at K (one valley), at M (one valley, 0.18 eV lower) and at Γ (one valley, 0.19 eV lower). Valleys with a barrier of under 15 meV between them count as one.", "The values without an axis are for grains of all orientations side by side. It can conduct under 5% as well in the plane of a and b as it does at best, so the coefficient there is of little use.", "The highest power factor is sought among the dopings of 10¹⁷ to 10²¹ per cm³ that give the coefficient the carriers' own sign, and leave the Fermi level within 0.5 eV of the gap. At 900 K it is still rising at one of those limits."]}, "run_times": {"this_property": ["r²SCAN single point (34 atoms, 45 k-points): 14 s on 4 vCPUs (AMD EPYC).", "r²SCAN single point (34 atoms, 175 k-points): 9 s on 16 vCPUs (AMD EPYC).", "r²SCAN single point with band energies (34 atoms, 45 k-points, bands at 45 k-points): 16 s on 16 vCPUs (AMD EPYC).", "r²SCAN single point with band energies (34 atoms, 45 k-points, bands at 12 k-points): 34 s on 4 vCPUs (Intel Xeon).", "r²SCAN+SOC single point with band energies, 2 runs (34 atoms, 45 k-points): 23 s (bands at 20 k-points) and 39 s (bands at 71 k-points) on 16 vCPUs (AMD EPYC).", "BoltzTraP2, band interpolation and Boltzmann transport (34 atoms, 8 bands, 63 irreducible k-points): 4 s on 4 vCPUs (AMD EPYC).", "BoltzTraP2, band interpolation and search for valleys (34 atoms, 8 bands, 63 irreducible k-points): 2 s on 4 vCPUs (AMD EPYC).", "Together these used 27 vCPU-minutes."]}}